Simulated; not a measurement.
{"formula": "Rb2ZrCl8", "space_group": "C2/m", "property": "effective masses", "method": {"name": "r²SCAN+rVV10 without spin–orbit coupling or phonons, as the bare bands' conductivity masses, averaged over each edge's carriers at 300 K", "program": "The DFT code and BoltzTraP2 26.3.1", "known_error": "We have no test on bands as narrow as its holes', whose masses depend strongly on the functional, and whose real carriers often hop as small polarons, while in our tests the electrons' masses of 12 semiconductors were 8% off HSE06's."}, "notes": ["A carrier's mass is the harmonic mean over directions.", "The distance to the next band is the least at one k-point, among the states within 0.1 eV of the edge.", "Values are capped at 50 mₑ. A heavier mass is only rough, and the interpolation's noise can make it far too light.", "Coordinates of k are in the reciprocal axes of the conventional cell.", "The remaining notes are on the crystal's structure and ground state.", "The gap of a halide in r²SCAN+rVV10 is typically 25 to 35% too narrow, by our tests."], "caution": "The crystal's structure or ground state is in some doubt; see the notes after the results.", "structure": {"cell": {"a": 10.531, "b": 8.873, "c": 8.08, "beta": 113.04}, "sites": [["Rb", "4i", 0.2361, 0, 0.6227], ["Zr", "2a", 0, 0, 0], ["Cl", "4i", 0.2383, 0, 0.0141], ["Cl", "4i", 0.4234, 0, 0.3721], ["Cl", "8j", 0.0641, 0.1925, 0.242]], "relaxed_in": "r²SCAN+rVV10", "starting_structure": "a calculated one from the Alexandria database"}, "values": {"electron_mass_mₑ": 2.0, "electron_masses_by_direction_mₑ": {"along [101]": 0.67, "along b": "over 50", "at 16° from [10−1]": "over 50"}, "electron_density_of_states_mass_mₑ": 9.5, "effective_density_of_conduction_states_at_300_K_per_cm3": 7.4e+20, "conduction_bottom_at": "zone-boundary point k = (1, 0, −0.5)", "distance_to_the_next_conduction_band_eV": 0.72, "hole_mass_mₑ": 4.1, "hole_masses_by_direction_mₑ": {"at 6° from [101]": 2.7, "along b": 3.4, "at 10° from [10−1]": 14}, "hole_density_of_states_mass_mₑ": 3.9, "effective_density_of_valence_states_at_300_K_per_cm3": 1.9e+20, "valence_top_at": "zone-boundary point k = (0, 0, 0.5)", "distance_to_the_next_valence_band_eV": 0.11}, "ground_state": {"method": "r²SCAN+rVV10", "program": "dft", "energy_above_hull_meV_per_atom": 70, "magnetic_order": "none"}, "notes_on_the_results": {"notes": ["Electrons, whose edge lies at the zone-boundary point k = (1, 0, −0.5): 0.67 mₑ along [101], 280 along b and 1000 at 16° from [10−1], with a harmonic mean of 1.99. Their density-of-states mass, with all bands and valleys, is 9.52 mₑ. At the edge's own wavevector, the next band lies 0.89 eV higher. Among the states within 0.1 eV of the edge, that vertical distance falls to about 0.72 eV.", "The remaining notes are on the crystal's structure and ground state.", "The crystal's relaxation moved far from the starting structure."]}, "run_times": {"this_property": ["r²SCAN+rVV10 single point with band energies, 5 runs (11 atoms, 32 k-points): from 9 s (bands at 46 k-points) to 28 s (bands at 320 k-points) on 16 vCPUs (Intel Xeon), summing to 97 s.", "BoltzTraP2, band interpolation and Boltzmann transport (11 atoms, 5 bands, 560 irreducible k-points): 4 s on 4 vCPUs (AMD EPYC).", "Together these used 26 vCPU-minutes."]}}